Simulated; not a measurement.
{"formula": "AgGe5Te6", "space_group": "C2/m", "property": "orbital make-up of the electronic states", "method": {"name": "r²SCAN+rVV10, with Löwdin's projections of the states", "program": "our DFT code", "known_error": "In our tests on 61 crystals, our DFT code and VASP agreed within 0.05 eV on a centre and 1 point on a share nine times in ten, but another choice of orbitals often changes a share by 10 to 60% of itself, and typically moves a centre by 0.1 eV, or by 0.3 for an early metal's d and 0.7 for a metal's p."}, "notes": ["Our DFT code projects the states on free atoms' orbitals, made orthogonal by Löwdin's method, and our own script averages over energy, so counts and shares are approximate.", "A shell's centre is the mean energy of the middle 80% of its filled states, over all its element's atoms, and its marks are the means around their 10% and 90% points. Its count includes its share of the bonds, so a formally empty shell has one too.", "Energies are from the Fermi level, and states are counted down to −12 eV, or −17 for Ge 4s, Ge 4p, Te 5s and Te 5p. A shell may have gaps between its marks, so its centre is a mean and needn't be a level. Weight in a distant band can pull a mark far out, and the centre too.", "Densities of states are of both spins, and are converged to about 5%, except beside narrow peaks and in dips. Those at the Fermi level are averaged over about 0.1 eV, so beside a steep edge they take in its tail.", "The rest of the states lies in shells that aren't named, such as most elements' outer s, or in no orbital, as between the atoms. Most metals' empty p shells aren't projected on, so their neighbours' counts and shares take in part of that weight.", "These states are calculated without spin–orbit coupling, which would split Te 5p."], "values": {"filled_shells": {"Ag 4d": {"electrons_per_atom": 9.8, "centre_eV": -4.4, "lower_mark_eV": -5.0, "upper_mark_eV": -3.1}, "Ge 4s": {"electrons_per_atom": 1.8, "centre_eV": -7.47, "lower_mark_eV": -11.3, "upper_mark_eV": -1.4}, "Ge 4p": {"electrons_per_atom": 2.2, "centre_eV": null, "lower_mark_eV": null, "upper_mark_eV": -1.1}, "Te 5s": {"electrons_per_atom": 1.8, "centre_eV": -11.32, "lower_mark_eV": -12.8, "upper_mark_eV": -6.3}, "Te 5p": {"electrons_per_atom": 4.2, "centre_eV": -2.97, "lower_mark_eV": -6.9, "upper_mark_eV": -0.7}}, "states_at_the_fermi_level_per_eV_per_atom": 0.42, "mean_states_per_eV_per_atom_in_ranges_from_the_fermi_level": {"−1.5 to 0 eV": 0.52, "−0.3 to 0 eV": 0.49, "0 to 0.3 eV": 0.27, "0 to 1.5 eV": 0.26}, "shares_at_the_fermi_level_percent": {"Te 5p": 61, "Ge 4s": 18, "Ge 4p": 13, "Ag 4d": 3, "Te 5s": 2, "the rest": 3}, "states_at_the_fermi_level_per_eV_per_atom_of_its_element": {"Ag 4d": 0.17, "Ge 4s": 0.18, "Ge 4p": 0.13, "Te 5s": 0.013, "Te 5p": 0.51}}, "structure": {"cell": {"a": 7.208, "b": 12.54, "c": 7.209, "beta": 109.17}, "sites": [["Ag", "2a", 0, 0, 0], ["Ge", "2d", 0, 0.5, 0.5], ["Ge", "4g", 0, 0.339, 0], ["Ge", "4h", 0, 0.1742, 0.5], ["Te", "4i", 0.2506, 0, 0.7536], ["Te", "8j", 0.2485, 0.3327, 0.7482]], "relaxed_in": "r²SCAN+rVV10", "starting_structure": "a calculated one from the Alexandria database"}, "ground_state": {"method": "r²SCAN+rVV10", "program": "our DFT code", "energy_above_hull_meV_per_atom": 35, "magnetic_order": "none"}, "notes_on_the_results": {"notes": ["Part of Ge 4p lies far down, among the s bands, which pull its lower mark down to −10.9 eV, and can pull its centre too, which comes out at −3.93 eV, so neither is given as a value.", "Within 1.5 eV of the Fermi level the density of states, per eV and atom and averaged over about 0.1 eV, is highest (0.64) at the lower end of that range. Within 1.5 eV of the Fermi level it is lowest (0.002) at +0.60 eV."]}, "run_times": {"this_property": ["Our DFT code, r²SCAN+rVV10 single point with density of states (12 atoms, 180 k-points, 1,210-point k-mesh for the density of states): 96 s on 16 vCPUs (Intel Xeon)."]}}